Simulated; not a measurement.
{"formula": "C11H9CuIN3O", "space_group": "P-1", "property": "band gap under pressure", "method": {"name": "r²SCAN+rVV10, from cells of slightly less and more volume with the shape and atoms relaxed, at 0 K", "program": "dft", "known_error": "In our tests of r²SCAN on nine mostly stiff crystals without moments, the gap's dE/d ln V was on average 1.0 eV from the measured one and its dE/dP 7 meV per GPa, though a soft crystal's error per GPa can be many times that."}, "notes": ["Its molecules, chains or layers are only weakly bound to one another, so the modulus, and any slope per GPa, is rough.", "The slopes leave out spin–orbit coupling, which can change them.", "The remaining notes are on the crystal's structure and ground state.", "r²SCAN binds monovalent Cu in halides too weakly against divalent Cu and the metal, by 0.3 to 0.5 eV for each Cu atom in our tests against measurement. So it makes the real CuCl, CuBr and CuI unstable, and halides with less Cu too stable.", "r²SCAN+rVV10 puts Cu's and Ag's filled d levels too high, so such a compound's gap is typically 0.6 to 1.1 eV too narrow, and can close."], "values": {"gap_slope_with_pressure_meV_per_GPa": -109, "gap_slope_with_log_volume_eV": 1.22, "least_direct_gap_slope_with_log_volume_eV": 1.12, "hydrostatic_bulk_modulus_GPa": 11.2}, "structure": {"cell": {"a": 8.567, "b": 8.754, "c": 9.231, "alpha": 69.69, "beta": 69.55, "gamma": 85.41}, "sites": [["Cu", "2i", 0.0652, 0.1041, 0.3617], ["C", "2i", 0.0077, 0.7411, 0.1603], ["C", "2i", 0.1254, 0.8056, 0.8685], ["C", "2i", 0.1474, 0.7538, 0.0205], ["C", "2i", 0.1445, 0.2136, 0.8588], ["C", "2i", 0.1548, 0.1609, 0.0148], ["C", "2i", 0.2213, 0.426, 0.2092], ["C", "2i", 0.3134, 0.713, 0.0358], ["C", "2i", 0.3301, 0.5588, 0.1597], ["C", "2i", 0.3469, 0.2637, 0.3883], ["C", "2i", 0.4536, 0.5382, 0.2307], ["C", "2i", 0.4614, 0.3892, 0.3463], ["O", "2i", 0.4257, 0.9479, 0.837], ["N", "2i", 0.0226, 0.1538, 0.1496], ["N", "2i", 0.2289, 0.2813, 0.3202], ["N", "2i", 0.4483, 0.8032, 0.9495], ["H", "2i", 0.0199, 0.7005, 0.2807], ["H", "2i", 0.1239, 0.4351, 0.1572], ["H", "2i", 0.2289, 0.8139, 0.7569], ["H", "2i", 0.2545, 0.2165, 0.7541], ["H", "2i", 0.2718, 0.1241, 0.0344], ["H", "2i", 0.3495, 0.1445, 0.4774], ["H", "2i", 0.4452, 0.6312, 0.5952], ["H", "2i", 0.4614, 0.0019, 0.2232], ["H", "2i", 0.4603, 0.3607, 0.8043], ["I", "2i", 0.2116, 0.8289, 0.4322]], "relaxed_in": "r²SCAN+rVV10", "starting_structure": "a measured one from the Crystallography Open Database"}, "ground_state": {"method": "r²SCAN+rVV10", "program": "dft", "energy_above_hull_meV_per_atom": 297, "band_gap_eV": 1.31, "band_gap_with_spin_orbit_eV": 1.3, "magnetic_order": "none"}, "notes_on_the_results": {"notes": ["With 2% less and more volume (steps of 0.02 in ln V), and the shape and atoms relaxed, the pressure changes by +0.24 and −0.21 GPa, which is a bulk modulus of 11.2 GPa. Each 1% of volume changes a by 0.19%, b by 0.45% and c by 0.51%, and the angles too.", "The r²SCAN+rVV10 gap changes by −24 meV when squeezed and by +25 meV when stretched, so dE/d ln V is 1.22 eV and dE/dP is −109.1 meV per GPa.", "The least direct gap changes by −21 meV when squeezed and by +24 meV when stretched, so its dE/d ln V is 1.12 eV and its dE/dP is −100.6 meV per GPa."]}, "run_times": {"this_property": ["r²SCAN+rVV10 relaxation in a fixed cell, 11 runs (52 atoms, 80 k-points): from 32 s (1 step) to 2.3 min (9 steps) on 16 vCPUs (AMD EPYC), summing to 17 min.", "r²SCAN+rVV10 single point with band energies, 3 runs (52 atoms, 18 k-points, bands at 66 k-points): 21 to 28 s each on 16 vCPUs (AMD EPYC), summing to 72 s.", "Together these used 4.9 vCPU-hours."]}}